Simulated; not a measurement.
{"formula": "Ti6ZnSb2", "space_group": "P-62m", "property": "orbital make-up of the electronic states", "method": {"name": "r²SCAN, with Löwdin's projections of the states", "program": "our DFT code", "known_error": "In our tests on 61 crystals, our DFT code and VASP agreed within 0.05 eV on a centre and 1 point on a share nine times in ten, but another choice of orbitals often changes a share by 10 to 60% of itself, and typically moves a centre by 0.1 eV, or by 0.3 for an early metal's d and 0.7 for a metal's p."}, "notes": ["Our DFT code projects the states on free atoms' orbitals, made orthogonal by Löwdin's method, and our own script averages over energy, so counts and shares are approximate.", "A shell's centre is the mean energy of the middle 80% of its filled states, over all its element's atoms, and its marks are the means around their 10% and 90% points. Its count includes its share of the bonds, so a formally empty shell has one too.", "In our tests against measurement (in arXiv:1505.05245 and arXiv:2007.11150), r²SCAN put the d states of Zn and Cd 1.6 to 3.2 eV too high.", "Energies are from the Fermi level, and states are counted down to −17 eV. A shell may have gaps between its marks, so its centre is a mean and needn't be a level. Weight in a distant band can pull a mark far out, and the centre too.", "Densities of states are of both spins, and are converged to about 5%, except beside narrow peaks and in dips. Those at the Fermi level are averaged over about 0.1 eV, so beside a steep edge they take in its tail.", "The rest of the states lies in shells that aren't named, such as most elements' outer s, or in no orbital, as between the atoms. Most metals' empty p shells aren't projected on, so their neighbours' counts and shares take in part of that weight.", "These states are calculated without spin–orbit coupling, which would split Sb 5p."], "values": {"filled_shells": {"Ti 3d": {"electrons_per_atom": 3.0, "centre_eV": -1.25, "lower_mark_eV": -4.1, "upper_mark_eV": -0.3}, "Zn 3d": {"electrons_per_atom": 9.9, "centre_eV": -7.28, "lower_mark_eV": -7.4, "upper_mark_eV": -7.2}, "Sb 5s": {"electrons_per_atom": 1.5, "centre_eV": -10.37, "lower_mark_eV": -11.2, "upper_mark_eV": -7.6}, "Sb 5p": {"electrons_per_atom": 3.8, "centre_eV": -3.72, "lower_mark_eV": -5.3, "upper_mark_eV": -1.7}}, "states_at_the_fermi_level_per_eV_per_atom": 0.67, "mean_states_per_eV_per_atom_in_ranges_from_the_fermi_level": {"−1.5 to 0 eV": 1.08, "−0.3 to 0 eV": 0.87, "0 to 0.3 eV": 0.49, "0 to 1.5 eV": 0.89}, "shares_at_the_fermi_level_percent": {"Ti 3d": 93, "Sb 5p": 1, "Zn 3d": 1, "the rest": 5}, "states_at_the_fermi_level_per_eV_per_atom_of_its_element": {"Ti 3d": 0.93, "Zn 3d": 0.046, "Sb 5s": 0.004, "Sb 5p": 0.045}}, "structure": {"cell": {"a": 7.164, "c": 3.636}, "sites": [["Ti", "3f", 0.3969, 0, 0], ["Ti", "3g", 0.7592, 0, 0.5], ["Zn", "1a", 0, 0, 0], ["Sb", "2d", "1/3", "2/3", 0.5]], "relaxed_in": "r²SCAN", "starting_structure": "a calculated one from the Open Quantum Materials Database"}, "ground_state": {"method": "r²SCAN", "program": "our DFT code", "energy_above_hull_meV_per_atom": 34, "magnetic_order": "none"}, "notes_on_the_results": {"notes": ["Within 1.5 eV of the Fermi level the density of states, per eV and atom and averaged over about 0.1 eV, is highest (2.12) at −0.75 eV. It stays above half of that from −0.97 to −0.38 eV. Within 1.5 eV of the Fermi level it is lowest (0.31) at −1.20 eV."]}, "run_times": {"this_property": ["Our DFT code, r²SCAN single point with density of states (9 atoms, 360 k-points, 2,178-point k-mesh for the density of states): 23 s on 16 vCPUs (AMD EPYC)."]}}